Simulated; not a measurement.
{"formula": "Cu6TaNbTe8", "space_group": "P-4m2", "property": "lattice thermal conductivity", "of": {"temperature_K": 600}, "method": {"name": "the phonons' Boltzmann equation with three-phonon, four-phonon and isotope scattering, and wave-like tunnelling between branches, on forces from r²SCAN+rVV10", "program": "The DFT code, phono3py 4.13 and FourPhonon 1.3, with our own scripts for the force constants", "known_error": "In our test of r²SCAN near 300 K on 44 crystals that are bonded in three dimensions, it lay typically 13% above single crystals' measured values and 50% above polycrystals', and one in ten was off by a factor of 2."}, "notes": ["Ta and Nb are ordered here on sites with like surroundings, over which a real sample may mix them at random. The conductivity is the ordered model's. Scattering by disorder is left out, so the disordered alloy's may be several times lower, above all where it mixes unlike masses.", "The conductivity is a mean over directions, for the perfect lattice as it is at 0 K, whether or not that survives to this temperature.", "The force constants were fitted to the forces in 86 randomly displaced supercells, with Born charges found by perturbation theory with r²SCAN.", "The strongest bonds set the cubic forces' share, which says little of a loosely held atom.", "The carriers' medians are weighted by the heat that each mode carries, and that of the free path needn't be the product of the other two. These medians follow whichever modes still carry the heat, so more scattering can raise them.", "Branches are counted from the lowest at each wavevector.", "The phonons' mesh has 441 wavevectors, and a listed mode's share of the heat is that of all its equivalent wavevectors together. The modes nearest Γ also stand for the longer waves that the mesh misses, so their shares, and those of the lowest frequencies, depend on the mesh.", "Tunnelling between branches is in the conductivity, and is left out of the shares of the heat and of the medians.", "An element's sites are numbered in the order in which the structure lists them.", "Wavevectors q are in the reciprocal axes of the conventional cell.", "The values leave out spin–orbit coupling.", "The remaining notes are on the crystal's structure and ground state.", "r²SCAN+rVV10 puts Cu's and Ag's filled d levels too high, so such a compound's gap is typically 0.6 to 1.1 eV too narrow, and can close."], "values": {"conductivity_W_per_m_K": 2.3, "conductivity_by_axis_W_per_m_K": {"a": 2.3, "b": 2.3, "c": 2.4}, "isotopically_pure_conductivity_W_per_m_K": 2.4, "conductivity_in_100_nm_grains_W_per_m_K": 1.5, "conductivity_by_axis_within_one_100_nm_grain_W_per_m_K": {"a": 1.5, "b": 1.5, "c": 1.5}, "frequency_below_which_heat_is_carried_in_100_nm_grains_cm-1": {"50%": 38, "90%": 68}, "percent_of_heat_by_the_lowest_three_branches_in_100_nm_grains": 66, "lattice_thermal_diffusivity_mm2_per_s": 1.5, "isochoric_heat_capacity_MJ_per_m3_K": 1.59, "heat_carriers": {"median_free_path_nm": 47, "median_speed_km_per_s": 1.7, "median_lifetime_ps": 24, "percent_of_heat_capacity_that_carries_half_the_heat": 0.91}, "frequency_below_which_heat_is_carried_cm-1": {"50%": 31, "90%": 58}, "percent_of_heat_by_frequency_cm-1": {"0 to 20": 26, "20 to 30": 20, "30 to 40": 22, "40 to 50": 17, "50 to 60": 6, "60 to 70": 3, "70 to 80": 1, "80 to 90": 2, "over 90": 4}, "percent_of_heat_by_branch": {"1": 25, "2": 26, "3": 25, "4": 7, "5": 5, "6": 2, "7 to 48": 10}, "modes_that_carry_the_most_heat": [{"branch": 3, "at": "q = (1/7, 0, 0)", "equivalent_wavevectors": 4, "frequency_cm-1": 18, "speed_km_per_s": 3.1, "lifetime_ps": 74, "percent_of_heat": 5.1}, {"branch": 3, "at": "q = (1/7, 0, 1/9)", "equivalent_wavevectors": 8, "frequency_cm-1": 27, "speed_km_per_s": 3.0, "lifetime_ps": 33, "percent_of_heat": 3.8}, {"branch": 2, "at": "q = (1/7, 0, 0)", "equivalent_wavevectors": 4, "frequency_cm-1": 11, "speed_km_per_s": 1.9, "lifetime_ps": 140, "percent_of_heat": 3.6}, {"branch": 1, "at": "q = (1/7, 0, 0)", "equivalent_wavevectors": 4, "frequency_cm-1": 11, "speed_km_per_s": 1.9, "lifetime_ps": 140, "percent_of_heat": 3.5}, {"branch": 1, "at": "q = (1/7, 0, 1/9)", "equivalent_wavevectors": 8, "frequency_cm-1": 16, "speed_km_per_s": 1.8, "lifetime_ps": 61, "percent_of_heat": 2.5}, {"branch": 2, "at": "q = (1/7, 0, 1/9)", "equivalent_wavevectors": 8, "frequency_cm-1": 16, "speed_km_per_s": 1.8, "lifetime_ps": 56, "percent_of_heat": 2.4}, {"branch": 3, "at": "q = (1/7, 1/7, 1/9)", "equivalent_wavevectors": 8, "frequency_cm-1": 32, "speed_km_per_s": 2.8, "lifetime_ps": 27, "percent_of_heat": 2.4}, {"branch": 3, "at": "q = (0, 0, 1/9)", "equivalent_wavevectors": 2, "frequency_cm-1": 20, "speed_km_per_s": 3.1, "lifetime_ps": 57, "percent_of_heat": 2.2}], "heat_capacity_weighted_anharmonic_linewidth_percent_of_frequency": 3.4, "that_linewidth_without_four_phonon_scattering_percent": 1.2, "cubic_forces_at_classical_thermal_displacements_percent_of_harmonic": 27, "four_phonon_percent_of_heat_carrying_phonons_scattering": 15, "tunnelling_percent_of_conductivity": 4}, "structure": {"cell": {"a": 8.347, "c": 5.902}, "sites": [["Cu", "1a", 0, 0, 0], ["Cu", "1b", 0.5, 0.5, 0], ["Cu", "4i", 0.2504, 0.2504, 0.5], ["Ta", "1c", 0.5, 0.5, 0.5], ["Nb", "1d", 0, 0, 0.5], ["Te", "4j", 0.2594, 0, 0.2408], ["Te", "4k", 0.2407, 0.5, 0.2405]], "relaxed_in": "r²SCAN+rVV10", "starting_structure": "a calculated one from the Materials Project"}, "ground_state": {"method": "r²SCAN+rVV10", "program": "dft", "energy_above_hull_meV_per_atom": 0, "magnetic_order": "none"}, "notes_on_the_results": {"notes": ["The conductivity would be 19% higher without four-phonon scattering, and unchanged in the relaxation-time approximation.", "Our own correction for the longest sound waves, which phono3py's mesh samples poorly, gives 14% of the conductivity.", "The grains' walls are taken to scatter every phonon. The conductivity in grains includes 0.09 W/(m K) of tunnelling, which was calculated again with the walls' scattering added to the modes' widths. The values by axis within one grain include tunnelling.", "Tunnelling isn't calculated again for the mean values without four-phonon scattering and with one isotope of each element, but is held at 0.09 W/(m K).", "By the fitted force constants, the lowest optical mode at Γ is 39 cm⁻¹, moving the atoms mostly perpendicular to c, with 67% of its kinetic energy on Te (34% on Te2 and 34% on Te1) and 33% on Cu (33% on Cu3); and the lowest mode of the waves that double the cell, at X, is 34 cm⁻¹, moving the atoms mostly perpendicular to c, with 61% of its kinetic energy on Te (43% on Te2 and 17% on Te1), 23% on Cu (15% on Cu3) and 17% on Ta. Under 40 cm⁻¹ the fit can be off by tens of cm⁻¹, and can hide a weak instability. A mode can be low because its atoms are heavy, so these shares needn't show which atom is held most loosely.", "A separate calculation of its harmonic spectrum, by frozen waves, found no imaginary mode at its own wavevectors."]}, "run_times": {"this_property": ["Drawing of randomly displaced supercells: 1 s on 4 vCPUs (AMD EPYC).", "r²SCAN+rVV10 single point, 90 runs: from 8 s (48 atoms, 6 k-points) to 81 s (80 atoms, 2×2×2 k-mesh) on 16 vCPUs, summing to 35 min.", "r²SCAN DFPT permittivity and Born charges with their ground state (16 atoms, 54 k-points, further k-points of its own for the field's response): 69 s on 16 vCPUs (Intel Xeon).", "phono3py and FourPhonon, phonon Boltzmann transport with three-phonon scattering and randomly sampled four-phonon processes, after a fit of force constants to given forces (16 atoms, 441 three-phonon q-points): 3.2 min on 16 vCPUs (AMD EPYC).", "Together these used 10 vCPU-hours."]}}